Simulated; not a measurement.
{"formula": "Ca3AlP3", "space_group": "P-1", "property": "spin–orbit splittings at the band edges", "method": {"name": "r²SCAN with spin–orbit coupling", "program": "dft", "known_error": "In our tests on 11 semiconductors with no atom heavier than tellurium, r²SCAN's split-off energies were typically 5% under the measured ones (in Carrier and Wei, arXiv:cond-mat/0403409), while its gaps are usually too narrow, and its spin splittings have had only one test against measurement (Sakano et al., arXiv:1205.3005)."}, "notes": ["The bands, and so the gap, were made self-consistent with spin–orbit coupling, with no atom moved.", "The crystal has an inversion, which with time reversal keeps every level twofold, so no band's spins are split.", "Coordinates of k are in the reciprocal axes of the conventional cell.", "The remaining notes are on the crystal's structure and ground state.", "The gap in r²SCAN+rVV10 is typically 20 to 30% too narrow, by our tests."], "caution": "The crystal's structure or ground state is in some doubt; see the notes after the results.", "values": {"r²SCAN_gap_without_the_coupling_eV": 1.97, "r²SCAN_gap_with_the_coupling_eV": 1.96, "valence_top_at": "Γ", "conduction_bottom_at": "near k = (0.37, 0.35, 0.58)", "valence_spin_splitting_meV": 0, "valence_spin_splitting_coefficient_α_eV_Å": 0, "conduction_spin_splitting_meV": 0, "conduction_spin_splitting_coefficient_α_eV_Å": 0}, "structure": {"cell": {"a": 7.062, "b": 7.039, "c": 7.772, "alpha": 65.19, "beta": 89.41, "gamma": 85.69}, "sites": [["Ca", "2i", 0.0368, 0.2877, 0.4223], ["Ca", "2i", 0.1479, 0.2402, 0.9883], ["Ca", "2i", 0.4513, 0.7376, 0.726], ["Al", "2i", 0.363, 0.674, 0.3238], ["P", "2i", 0.2366, 0.6013, 0.0775], ["P", "2i", 0.2524, 0.9749, 0.3604], ["P", "2i", 0.2967, 0.3965, 0.6304]], "relaxed_in": "r²SCAN+rVV10", "starting_structure": "a calculated one from the Open Quantum Materials Database"}, "ground_state": {"method": "r²SCAN+rVV10", "program": "dft", "energy_above_hull_meV_per_atom": 108, "magnetic_order": "none"}, "notes_on_the_results": {"notes": ["Without the coupling, neither edge is a threefold level that lies clear of the other bands, so no split-off energy is given.", "The remaining notes are on the crystal's structure and ground state.", "The crystal lies 108 meV per atom above another structure of this formula, one built by analogy with a form of Ca₃InP₃, in space group Pnma."]}, "run_times": {"this_property": ["r²SCAN single point (14 atoms, 36 k-points): 12 s on 4 vCPUs (Intel Xeon).", "r²SCAN single point (14 atoms, 120 k-points): 10 s on 16 vCPUs (Intel Xeon).", "r²SCAN single point with band energies, 3 runs (14 atoms, 36 k-points): from 8 s (bands at 30 k-points) to 14 s (bands at 113 k-points) on 16 vCPUs (Intel Xeon), summing to 35 s.", "r²SCAN+SOC single point with band energies (14 atoms, 36 k-points, with a search for the band edges over many further k-points): 25 s on 16 vCPUs (Intel Xeon).", "Together these used 19 vCPU-minutes."]}}